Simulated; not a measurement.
{"formula": "Cu2AuAlS4", "space_group": "I-42m", "property": "band gap", "method": {"name": "HSE06, without phonons or spin–orbit coupling", "program": "dft", "known_error": "In our tests HSE06 left no gap in two magnets that are measured to have one of about 1 eV or more."}, "notes": ["The calculation keeps the crystal's symmetry, so it could miss a gap that needs orbitals or charges to order, or atoms to pair."], "caution": "The crystal's structure or ground state is in some doubt; see the notes after the results.", "values": {"band_gap_eV": 0.0}, "structure": {"cell": {"a": 5.392, "c": 10.474}, "sites": [["Cu", "4d", 0, 0.5, 0.25], ["Au", "2a", 0, 0, 0], ["Al", "2b", 0, 0, 0.5], ["S", "8i", 0.2349, 0.2349, 0.3682]], "relaxed_in": "r²SCAN", "starting_structure": "a calculated one from the Alexandria database"}, "ground_state": {"method": "r²SCAN", "program": "dft", "energy_above_hull_meV_per_atom": 99, "band_gap_eV": 0.0, "band_gap_with_spin_orbit_eV": 0.0, "magnetic_order": "ferromagnetic", "kind_of_order_is_decided_in_this_method": false}, "notes_on_the_results": {"notes": ["Neither spin has a gap at the Fermi level in HSE06.", "The remaining notes are on the crystal's structure and ground state.", "The magnetic order is undecided, since the lowest states are too close to rank with confidence. DFT often gives a metal weak moments that the real one lacks, so this one's may not be real.", "The moments vanish in a run with spin–orbit coupling, so the magnetic order that is given may exist only without it."]}, "run_times": {"this_property": ["HSE06 single point with band energies (8 atoms, 5×5×5 k-mesh, bands at 11 k-points, spin-polarised): 54 s on 16 vCPUs (AMD EPYC).", "PBEsol+U single point (8 atoms, 16 k-points, spin-polarised): 5 s on 4 vCPUs (AMD EPYC).", "HSE06 single point (8 atoms, 5×5×5 k-mesh, spin-polarised): 72 s on 16 vCPUs (AMD EPYC).", "Together these used 34 vCPU-minutes."]}}